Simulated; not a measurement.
{"formula": "CaB2O4", "space_group": "P6_3", "property": "refractive index and optical absorption", "method": {"name": "r²SCAN by independent particles, moved to HSE06's gap, without excitons, local fields, phonons or spin–orbit coupling", "program": "dft", "known_error": "In our tests on 54 crystals with direct gaps over 1.2 eV, it missed the refractive index measured below the gap by 3% on average, while Abbe numbers were about a quarter too high, and absorption near the edge was often only half the measured."}, "notes": ["The onsets share the error of HSE06's gap. In our tests on 19 crystals other than halides to which it gave over 6 eV, HSE06 missed the measured gap, mostly an edge of absorption, by 0.65 eV on average, and was usually too narrow.", "The remaining notes are on the crystal's structure and ground state.", "The gap in r²SCAN is typically 20 to 30% too narrow, by our tests."], "caution": "The crystal's structure or ground state is in some doubt; see the notes after the results.", "values": {"refractive_index_at_long_wavelengths": 1.7, "electronic_permittivity": 2.9, "refractive_index_at_589_nm": 1.72, "refractive_index_at_589_nm_by_polarisation": {"across c": 1.71, "along c": 1.72}, "birefringence_at_long_wavelengths": 0.012, "birefringence_at_589_nm": 0.013, "abbe_number": 88, "onset_of_direct_absorption_at_1_per_μm_eV": 8.04, "onset_above_band_gap_eV": 0.2, "onset_of_direct_absorption_at_10_per_μm_eV": 8.57, "direct_absorption_at_589_nm_per_μm": 0, "efficiency_of_an_ideal_solar_cell_0.5_μm_thick_by_direct_absorption_percent": 0.0}, "structure": {"cell": {"a": 8.894, "c": 7.308}, "sites": [["Ca", "2a", 0, 0, 0], ["Ca", "6c", 0.0339, 0.5168, 0.4649], ["B", "2b", "1/3", "2/3", 0.1812], ["B", "2b", "1/3", "2/3", 0.7958], ["B", "6c", 0.1565, 0.8297, 0.7818], ["B", "6c", 0.1573, 0.8311, 0.1653], ["O", "2b", "1/3", "2/3", 0.9896], ["O", "6c", 0.0079, 0.8185, 0.2625], ["O", "6c", 0.0109, 0.7075, 0.6643], ["O", "6c", 0.0992, 0.7769, 0.9734], ["O", "6c", 0.1858, 0.4972, 0.7288], ["O", "6c", 0.2093, 0.716, 0.2562]], "relaxed_in": "r²SCAN", "starting_structure": "a calculated one from the Open Quantum Materials Database"}, "ground_state": {"method": "r²SCAN", "program": "dft", "energy_above_hull_meV_per_atom": 29, "magnetic_order": "none"}, "notes_on_the_results": {"notes": ["Every transition is moved up by 1.31 eV, which makes the least direct gap 7.83 eV, as in HSE06. That is also its band gap.", "The transition across r²SCAN's least direct gap, at Γ, is forbidden or nearly so: its Kane energy 2|p|²/m is under 0.01 eV. The first transition at that point whose mean Kane energy is 1 eV or more lies 0.64 eV higher.", "The polarisations' onsets lie close together: their spread, from where one reaches 1 per μm to where all do, is 0.01 eV.", "Up to 15 eV, the mean ε₂, smoothed by 0.1 eV, has a peak of 3.0 at 10.8 eV.", "The remaining notes are on the crystal's structure and ground state.", "The crystal lies 29 meV per atom above another structure of this formula, a measured one (COD 9009534) in space group Pccn."]}, "run_times": {"this_property": ["HSE06 single point with band energies (56 atoms, 3×3×3 k-mesh, bands at 4 k-points): 51 s on 16 vCPUs (AMD EPYC).", "r²SCAN single point with independent-particle optics (56 atoms, 4×4×4 k-mesh, 342 bands, k·p interpolation between the k-points): 79 s on 16 vCPUs (Intel Xeon).", "r²SCAN single point with independent-particle optics (56 atoms, 4×4×4 k-mesh, 1 k-point for the optics, 140 empty bands): 45 s on 16 vCPUs (Intel Xeon).", "Together these used 47 vCPU-minutes."]}}